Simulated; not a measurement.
{"formula": "Ca4PuSe5", "space_group": "I4/mmm", "property": "band gap", "method": {"name": "HSE06, without phonons or spin–orbit coupling", "program": "dft", "known_error": "In our tests HSE06 left no gap in two magnets that are measured to have one of about 1 eV or more."}, "notes": ["The calculation keeps the crystal's symmetry, so it could miss a gap that needs orbitals or charges to order, or atoms to pair.", "The remaining notes are on the crystal's structure and ground state.", "A partly filled 5f shell has several states in r²SCAN, and a calculation can end in one that is up to 0.1 eV per atom above the lowest, with another gap and another ranking of the magnetic orders. In our tests, r²SCAN's volumes for metals with moments on plutonium ran from 6% too small to 10% too large.", "The ground state's moments on plutonium are the spins alone, without the orbital moments that spin–orbit coupling brings. The real moments on plutonium, and their order, may be quite different, and in many such metals they vanish.", "DFT can miss strong correlation in the 5f bands of plutonium, so the real states at the Fermi level may be quite different.", "r²SCAN+rVV10 can give a metal moments that are too large, or that the real one lacks, and can choose the wrong order."], "caution": "The crystal's structure or ground state is in some doubt; see the notes after the results.", "values": {"band_gap_eV": 0.0}, "structure": {"cell": {"a": 4.173, "c": 29.654}, "sites": [["Ca", "4e", 0, 0, 0.2005], ["Ca", "4e", 0, 0, 0.3994], ["Pu", "2a", 0, 0, 0], ["Se", "2b", 0, 0, 0.5], ["Se", "4e", 0, 0, 0.101], ["Se", "4e", 0, 0, 0.3]], "relaxed_in": "r²SCAN+rVV10", "starting_structure": "a calculated one from the Alexandria database"}, "ground_state": {"method": "r²SCAN+rVV10", "program": "dft", "energy_above_hull_meV_per_atom": 18, "band_gap_eV": 0.0, "band_gap_with_spin_orbit_eV": 0.0, "magnetic_order": "antiferromagnetic", "kind_of_order_is_decided_in_this_method": false}, "notes_on_the_results": {"notes": ["The valence and conduction bands overlap, by at least 0.52 eV.", "The remaining notes are on the crystal's structure and ground state.", "The magnetic order is undecided, since the lowest states are too close to rank with confidence.", "Spin–orbit coupling takes the ground state's density of states at the Fermi level from 0.16 to 0.58 per eV per atom. So large a change may come from a sharp peak, and is then unreliable."]}, "run_times": {"this_property": ["HSE06 single point with band energies, 2 runs (20 atoms, 49 k-points, bands at 9 k-points, spin-polarised): 12 to 72 min each on 32 vCPUs (Intel Xeon).", "PBEsol+U single point, 3 runs (20 atoms, 16 k-points, spin-polarised): 62 to 89 s each on 4 vCPUs (Intel Xeon), summing to 3.8 min.", "PBEsol+U search for the lowest filling of the orbitals (20 atoms, 16 k-points, spin-polarised, light settings): 6.5 min on 16 vCPUs (Intel Xeon).", "Together these used 46 vCPU-hours."]}}